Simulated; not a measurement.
{"formula": "C8H14ClGaN6S2", "space_group": "P-1", "property": "point defect", "of": {"defect": "S vacancy", "site": ["S", "2i", 0.1228, 0.6208, 0.97]}, "method": {"name": "r²SCAN+rVV10 supercell at one k-point, searched from several starting structures in PBEsol, corrected for its size, and set against HSE06's band edges", "program": "VASP 6.6.1, with our DFT code for the band edges and the permittivity, and pydefect 0.10.1 for the correction", "known_error": "Seven anion vacancies' levels were 0.6 eV from measured ones on average; formation energies were 0.5 eV off for Schottky and Frenkel pairs, nearly all in halides, and a like calculation of neutral oxygen vacancies was 0.8 eV off."}, "notes": ["Only the nearest neighbours are listed, so longer bonds may be left out."], "caution": "Some of these results are doubtful; see the notes after them.", "values": {"host_band_gap_eV": 2.27, "stable_charges": [0], "transition_levels": [], "formation_energy_with_fermi_level_at_valence_band_top_eV": {"0": 1.9}, "formation_energy_with_fermi_level_in_mid_gap_eV": 1.9, "growth_for_these_energies": {"chemical_potentials_from_elements_at_0_K_eV": {"S": -0.34}, "in_equilibrium_with": ["the phases into which the crystal would decompose, in its place", "elemental C", "solid C₃H₆N₆", "solid (NH₄)₂S from OQMD", "solid NH₃ from the Materials Project"]}, "opposite_growth": {"chemical_potentials_from_elements_at_0_K_eV": {"S": -0.09}, "in_equilibrium_with": ["the phases into which the crystal would decompose, in its place", "elemental C", "solid C₃H₆N₆", "solid (NH₄)₂S from OQMD", "solid (NH₄)₂S₅ from the Materials Project"], "adds_to_formation_energy_eV": 0.26}}, "structure": {"cell": {"a": 7.432, "b": 8.3, "c": 12.78, "alpha": 71.93, "beta": 87.4, "gamma": 63.33}, "sites": [["Ga", "2i", 0.0586, 0.1718, 0.1995], ["C", "2i", 0.0292, 0.8267, 0.2345], ["C", "2i", 0.0585, 0.3017, 0.7665], ["C", "2i", 0.2068, 0.7694, 0.3089], ["C", "2i", 0.2396, 0.7585, 0.9803], ["C", "2i", 0.237, 0.1644, 0.5373], ["C", "2i", 0.3285, 0.5693, 0.3809], ["C", "2i", 0.4687, 0.0165, 0.3213], ["C", "2i", 0.4913, 0.7768, 0.0878], ["N", "2i", 0.0433, 1.0002, 0.8347], ["N", "2i", 0.1962, 0.9326, 0.913], ["N", "2i", 0.2557, 0.9044, 0.3017], ["N", "2i", 0.3672, 0.9997, 0.6288], ["N", "2i", 0.3829, 0.6809, 0.0655], ["N", "2i", 0.4246, 0.8716, 0.357], ["H", "2i", 0.0151, 0.561, 0.2983], ["H", "2i", 0.0483, 0.325, 0.8468], ["H", "2i", 0.123, 0.1344, 0.509], ["H", "2i", 0.1629, 0.2917, 0.5626], ["H", "2i", 0.2199, 0.2324, 0.7572], ["H", "2i", 0.2653, 0.5416, 0.4598], ["H", "2i", 0.3238, 0.1934, 0.4693], ["H", "2i", 0.3288, 0.8921, 0.6574], ["H", "2i", 0.3307, 0.4693, 0.3414], ["H", "2i", 0.3847, 0.9179, 0.0907], ["H", "2i", 0.4176, 0.3101, 0.8326], ["H", "2i", 0.4258, 0.5439, 0.1117], ["H", "2i", 0.41, 0.2062, 0.9762], ["H", "2i", 0.4825, 0.543, 0.399], ["S", "2i", 0.1228, 0.6208, 0.97], ["S", "2i", 0.3332, 0.229, 0.2114], ["Cl", "2i", 0.1532, 0.7201, 0.6782]], "relaxed_in": "r²SCAN+rVV10", "starting_structure": "a measured one from the Crystallography Open Database"}, "ground_state": {"method": "r²SCAN+rVV10", "program": "our DFT code", "energy_above_hull_meV_per_atom": 221, "magnetic_order": "none"}, "notes_on_the_results": {"notes": ["Charges from +2 to −2 were calculated, in a supercell of 192 atoms whose images lie 13.2 Å apart. There, at one mean-value k-point, away from Γ, VASP relaxed eight defect structures with PBEsol, and then, with r²SCAN+rVV10, the best at each charge that the defect held. A relaxation stops, often at its first step in the second functional, once it is predicted to gain under 4 meV more in the first or 8 meV in the second, and that gain is counted. One that runs out of steps may have up to 50 meV left. The size correction (after Kumagai and Oba) uses a static permittivity of 3.3 to 5.5 by axis. Of two sites it is on the one that is lowest at a charge of 0, by 0.17 eV in PBEsol. Its other charges were started only there, and on another site its levels may differ.", "Aligned by the mean electrostatic potential, HSE06's valence-band top lies 0.36 eV below r²SCAN+rVV10's, and its conduction-band bottom 0.30 eV above r²SCAN+rVV10's, whose gap is 1.61 eV with the supercell's settings. Unless it is said below, a deep level stays put while those edges move, so its depth changes by that edge's shift.", "The defect is neutral at every Fermi level, with no level in the gap.", "At a charge of 0, one H atom nearby moves 1.1 Å towards the site, and then has 1 C at 1.09 Å, while 3 other H atoms move 0.7 to 1.0 Å towards the site.", "By these energies the crystal can't form from Cl₂, H₂ and N₂ at 1000 K and 1 bar (−1.20 eV for Cl, −0.71 eV for H and −1.03 eV for N), so, of the growths that its competing phases allow, the one that needs the least of those gases is taken, whether or not it is the best. These energies put the crystal 221 meV per atom above its competing phases of other formulas, so it is taken as level with them, which narrows the chemical potentials' range or fixes them.", "No growth is in equilibrium with so unstable a crystal. Its own atoms' chemical potentials are on average 0.22 eV higher than those that are used, and one element's may be many times that, which would shift the formation energies, but not the levels.", "The remaining notes are on the crystal's structure and ground state.", "Its volume ends 5% smaller than in the measured structure from which it began. The calculation leaves out thermal and zero-point expansion.", "In our tests on crystals of molecules, so narrow a gap in r²SCAN+rVV10 was typically 25 to 40% narrower than HSE06's, which may itself be too narrow."]}, "run_times": {"this_property": ["Our DFT code, r²SCAN single point, 2 runs (64 atoms): 10 s (18 k-points) and 33 s (75 k-points) on 16 vCPUs (Intel Xeon).", "Our DFT code, r²SCAN single point with band energies, 3 runs (64 atoms): from 30 s (18 k-points, bands at 38 k-points) to 63 s (18 k-points, bands at 95 k-points) on 16 vCPUs (Intel Xeon), summing to 2.2 min.", "Our DFT code, HSE06 single point with band energies (64 atoms, 18 k-points, bands at 2 k-points): 6.1 min on 32 vCPUs (Intel Xeon).", "Our DFT code, r²SCAN DFPT Γ-point phonons, permittivity and Born charges with their ground state (64 atoms, 24 k-points, further k-points of its own for the field's response): 3.7 min on 16 vCPUs (AMD EPYC).", "pydefect, finite-size charge corrections, 6 runs: 2 to 3 s each on 4 vCPUs (AMD EPYC), summing to 13 s.", "Its runs, timed or not, include those on the perfect crystal, and any on an element, but not those behind its hull of competing phases."]}}